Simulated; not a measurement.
{"series": "Guests put into the same voids of amorphous Ta₄N₅, in which only the guest changes", "guest": "B", "host": "amorphous Ta₄N₅", "what": "One extra B atom, put in turn into each cell's roomiest void and the roomiest that lies 4.5 Å or more from that, and the lowest way that was found out of the place in which it comes to rest. That can be the site of a host atom, which it has pushed away. These are single hops, often uphill or with neighbours moving too, and not a path across the film.", "method": "Plane-wave PAW DFT in our DFT code, in neutral cells at the host's own lattice, with a Gaussian smearing of 0.1 eV and no vibrational terms. r²SCAN relaxed the atoms to about 0.025 eV/Å, and ran climbing-image elastic bands to 0.06, at the one k-point (¼, ¼, ¼) and without the program's default test that a top has only one unstable direction. Its energies are single points with a search for lower electronic states, on a shifted 2×2×2 mesh, with a smooth cutoff centred on 510 eV, and are extrapolated to no smearing. PBEsol and RPBE have the same structures, scaled to the host's volume in that functional, with no relaxation or search of their own, so a very low barrier can come out negative. They start from r²SCAN's state, or for a foreign guest from V to Ni afresh, with a moment on it.", "search": "The learned potential PET-MAD-S 1.6 let the guest fall, up to six times, to any lower state that it found within 2 Å or behind a barrier under 0.3 eV. It then pulled it in up to 16 directions until it rested in a well 2 Å or more away, and relaxed up to six of those paths. r²SCAN ran up to four of the lowest. From r²SCAN's start, another learned potential then made bands to up to 32 points around the guest, and r²SCAN ran up to three of the lowest. Where r²SCAN met a lower start, both searches proposed again from there, for up to six rounds in all. r²SCAN's lowest band from the last start that moves the guest 1.8 Å or more is given, with any that ends in a well preferred.", "definitions": "The solution energy is the cell's with the guest, less the host's and that of an atom of the guest's element. Where the host relaxed to a lower state once the guest was taken out, that state is the reference (host_settled_by_eV). The barrier is the path's top over its start, and the top over the element is the sum of those two. Any settling of the glass along the path counts in its top and end. An element's reference is its crystal, relaxed in each functional: α-rhombohedral B. A rate is (kT/h) exp(−barrier/kT), with that prefactor assumed, for a guest that is already at the start. It ignores the hop back, and so is no rate of diffusion. Neighbours lie within 0.45 Å of the sum of the two covalent radii. Charges and volumes are Bader's, and are null where the program warned of unstable basins at or beside the guest, and for Be, whose charges proved erratic. Moments are Hirshfeld's, and in a host that is otherwise no magnet a small one on the cell alone may be an artefact. atoms_near lists those within 3.6 Å of the guest, by their x, y and z from it in Å. band is at the one k-point, and gives each image's distance of the guest from its start in Å, and its energy in eV. Of the other bands, an unfinished one was usually stopped as too high, so its top is no saddle, and one to no well ends under 0.05 eV below its top. band's_warnings are the program's own codes. estimated_change_at_a_relaxed_volume_eV comes from the pressures and the bulk modulus, and isn't included in any value.", "lab_check": "This missed its check. It rests on three loose measurements of Cu's activation energy, with a mark of 25% on average. The last probably includes the energy of solution, and our mean top over the element is 58% under it. We found no value that we could use for amorphous Ta–N, Ta–Si–N, Ti–Si–N, W–N or a carbide. In 32 scored cases in metallic glasses the same barrier was on average 53% off, and too low in all. So these single hops' barriers and rates shouldn't be taken for those of long-range diffusion. No solution energy was checked.", "known_errors": "Sites differ, so in nitrides and carbides a case's mean solution energy has a standard error of about 0.24 eV (34% of its typical size), and its mean barrier one of 0.23 eV (18%). In other hosts those are 0.16 eV (26%) and 0.18 eV (16%). A missed path leaves a barrier too high, and a missed site leaves a solution energy too high and usually its barrier too low. A settling of the glass that no run exposed counts as binding, and leaves a solution energy too low. The later rounds of the search lowered the first round's top by over 0.1 eV in 161 of 791 voids. In 5% of hops the motion across the top is chiefly the host's, so the barrier of the guest's own step may differ. In 15 cases, a search twice as hard from another seed moved 90 solution energies by a mean of 0.24 eV (31% of their mean size): 22 down and 14 up by over 0.1 eV, and at worst by 2.0. It moved 88 barriers by a mean of 0.29 eV (22% of their mean size): 22 down and 24 up by over 0.1 eV, and at worst by 2.5. It moved those 15 cases' mean barriers by a mean of 0.16 eV (12% of their mean size). Going from the one k-point to the mesh moved 1309 barriers of voids and vacancies by a mean of 0.05 eV (5% of their mean size), and a 3×3×3 mesh then moved 16 voids' barriers by a mean of 0.02 eV (1% of their mean size). VASP's r²SCAN, on the same structures, differed from 23 barriers by a mean of 0.005 eV (0.5% of their mean size). The test of a top's order left 13 voids' barriers unchanged, 12 of them in metallic glasses. Three more, in trial cells of nitrides, gave no comparison, as the repeat found a lower start. No larger cell was tried.", "the_host": {"cells": "3 periodic cells with no surface, chosen from four or five for a low energy and no strong Bragg peak, though so small a cell can be partly ordered or demixed. Learned potentials quenched them from the melt (NEP89, under 1 GPa, at about 600 K/ps), with springs to keep hot anions from pairing. The learned PET-MAD-S 1.6 annealed each briefly and kept whichever of 330 or more local disturbances, swaps of unlike atoms among them, lowered it, and r²SCAN relaxed it to about zero stress. Such a glass can still settle further, and a deposited film can be more porous, less pure or crystalline.", "atoms_in_a_cell": {"N": 65, "Ta": 52}, "in_r²SCAN_without_spin": {"density_g_cm3": 12.26, "one_cell's_rough_bulk_modulus_GPa": 240, "states_at_the_Fermi_level_per_eV_and_atom": 0.22, "mean_Bader_charges_e": {"N": -1.66, "Ta": 2.08}}}, "over_the_voids": {"solution_energy_eV": {"count": 6, "r²SCAN's_range": [0.16, 0.75], "r²SCAN's_standard_error": 0.09, "methods'_agreement_beyond_0.05_eV": {"on_each_member's_sign": {"agree": 3, "disagree": 2, "too_close_to_tell": 1}, "on_each_pair's_order": {"agree": 11, "disagree": 3, "too_close_to_tell": 1}}}, "barrier_eV": {"count": 6, "r²SCAN's_range": [1.13, 1.65], "r²SCAN's_standard_error": 0.08, "methods'_agreement_beyond_0.05_eV": {"on_each_member's_sign": {"agree": 6, "disagree": 0}, "on_each_pair's_order": {"agree": 12, "disagree": 1, "too_close_to_tell": 2}}}, "top_over_the_element_eV": {"count": 6, "r²SCAN's_range": [1.36, 2.22], "r²SCAN's_standard_error": 0.14, "methods'_agreement_beyond_0.05_eV": {"on_each_member's_sign": {"agree": 6, "disagree": 0}, "on_each_pair's_order": {"agree": 11, "disagree": 2, "too_close_to_tell": 2}}}}, "voids": [{"cell": 1, "solution_energy_eV": {"r²SCAN": 0.16, "PBEsol": -0.17, "RPBE": 0.16}, "barrier_eV": {"PBEsol": 0.95, "RPBE": 1.24}, "top_over_the_element_eV": {"r²SCAN": 1.36, "PBEsol": 0.78, "RPBE": 1.4}, "end_over_start_eV": {"r²SCAN": 0.69, "PBEsol": 0.67, "RPBE": 0.73}, "log10_of_the_hop's_rate_per_s": {"100 °C": {"r²SCAN": -3.4, "PBEsol": 0.1, "RPBE": -3.9, "spread": 4.0}, "400 °C": {"r²SCAN": 4.1, "PBEsol": 6.1, "RPBE": 3.9, "spread": 2.2}}, "in_r²SCAN": {"start's_distance_from_the_void_Å": 3.8, "at_the_start": {"neighbours": {"N": {"count": 2, "shortest_Å": 1.43, "mean_Å": 1.44}, "Ta": {"count": 5, "shortest_Å": 2.27, "mean_Å": 2.58}}, "charge_e": 1.25, "volume_Å³": 4.9, "moment_μB": 0.0, "atoms_near": "N 0.84 0.75 -0.88; N -0.13 -1.42 -0.24; Ta -0.51 -1.30 1.80; Ta 0.23 -0.70 -2.32; Ta -1.30 1.44 1.54; N -2.25 1.19 -0.36; Ta 1.96 1.81 0.61; N 0.11 0.40 2.73; N 0.00 2.73 0.67; Ta -0.45 2.55 -1.42; N 2.68 -0.05 1.31; N -0.93 1.12 -2.80; N -2.45 -0.66 1.92; Ta -1.60 -2.74 -0.98; N -1.74 -1.40 -2.49; Ta -2.77 0.43 -2.23"}, "host_atoms_displaced_over_1_Å_at_the_start": {}, "rise_in_the_cell's_pressure_on_insertion_GPa": 0.62, "estimated_change_at_a_relaxed_volume_eV": {"solution_energy": -0.01, "barrier": 0.0}, "at_the_top": {"neighbours": {"N": {"count": 4, "shortest_Å": 1.47, "mean_Å": 1.65}, "Ta": {"count": 3, "shortest_Å": 2.55, "mean_Å": 2.59}}, "charge_e": 2.12, "volume_Å³": 2.1, "moment_μB": 0.0}, "moving_most_across_the_top": "the guest", "at_the_end": {"neighbours": {"N": {"count": 3, "shortest_Å": 1.47, "mean_Å": 1.52}, "Ta": {"count": 4, "shortest_Å": 2.26, "mean_Å": 2.69}}, "charge_e": 1.97, "volume_Å³": 2.5, "moment_μB": 0.0}, "jump_Å": 2.11, "neighbours_left_behind": 3, "other_atoms_that_moved_over_1_Å": [], "band": [[0.0, 0.0], [0.5, 0.49], [1.0, 0.98], [1.3, 0.71], [1.5, 0.8], [1.9, 1.26], [2.1, 0.79], [2.1, 0.67]], "other_bands'_tops_eV": ["1.26", "1.40", "1.48", "1.40 (unfinished)", "1.53 (unfinished)"], "moved_with_spin": false, "rise_in_the_cell's_pressure_from_start_to_top_GPa": -1.26}}, {"cell": 1, "solution_energy_eV": {"r²SCAN": 0.45, "PBEsol": 0.05, "RPBE": 0.44}, "barrier_eV": {"r²SCAN": 1.47, "PBEsol": 1.45, "RPBE": 1.36}, "top_over_the_element_eV": {"r²SCAN": 1.91, "PBEsol": 1.5, "RPBE": 1.8}, "end_over_start_eV": {"r²SCAN": 1.19, "PBEsol": 1.15, "RPBE": 1.09}, "log10_of_the_hop's_rate_per_s": {"100 °C": {"r²SCAN": -6.9, "PBEsol": -6.7, "RPBE": -5.4, "spread": 1.5}, "400 °C": {"r²SCAN": 2.2, "PBEsol": 2.3, "RPBE": 3.0, "spread": 0.8}}, "host_settled_by_eV": {"r²SCAN": 0.05}, "in_r²SCAN": {"start's_distance_from_the_void_Å": 1.3, "at_the_start": {"neighbours": {"N": {"count": 3, "shortest_Å": 1.44, "mean_Å": 1.47}, "Ta": {"count": 4, "shortest_Å": 2.37, "mean_Å": 2.68}}, "charge_e": 2.16, "volume_Å³": 2.5, "moment_μB": 0.0, "atoms_near": "N -1.29 -0.08 0.64; N 1.18 -0.06 0.90; N -0.01 0.39 -1.44; Ta -0.15 1.15 2.07; Ta -2.25 0.07 -1.29; Ta 2.65 -0.82 -0.30; Ta -0.49 2.54 -1.39; Ta 2.01 1.62 -2.04; N -2.49 2.02 -1.05; N 2.02 -2.72 -0.34; N -1.88 -2.72 0.84; N 1.23 2.62 1.85; N -0.18 -0.28 3.43; Ta -2.88 -0.90 1.79; Ta -0.09 -0.16 -3.52; Ta 1.72 -1.09 2.89; N 2.71 -0.38 -2.24; N -1.59 2.54 1.99"}, "host_atoms_displaced_over_1_Å_at_the_start": {}, "rise_in_the_cell's_pressure_on_insertion_GPa": 0.33, "estimated_change_at_a_relaxed_volume_eV": {"solution_energy": -0.01, "barrier": 0.0}, "at_the_top": {"neighbours": {"N": {"count": 2, "shortest_Å": 1.5, "mean_Å": 1.73}, "Ta": {"count": 5, "shortest_Å": 2.19, "mean_Å": 2.45}}, "charge_e": 0.3, "volume_Å³": 7.5, "moment_μB": 0.0}, "moving_most_across_the_top": "the guest", "at_the_end": {"neighbours": {"N": {"count": 2, "shortest_Å": 1.54, "mean_Å": 1.57}, "Ta": {"count": 5, "shortest_Å": 2.16, "mean_Å": 2.45}}, "charge_e": 0.5, "volume_Å³": 7.0, "moment_μB": 0.0}, "jump_Å": 2.02, "neighbours_left_behind": 4, "other_atoms_that_moved_over_1_Å": [], "band": [[0.0, 0.0], [0.5, 0.43], [0.9, 0.21], [1.0, 0.4], [1.2, 0.67], [1.7, 1.47], [2.0, 1.22]], "other_bands'_tops_eV": ["1.47", "1.63", "1.69", "1.62 (unfinished)", "1.75 (unfinished)"], "moved_with_spin": false, "rise_in_the_cell's_pressure_from_start_to_top_GPa": -0.02}}, {"cell": 2, "doubts": ["Some of these results are doubtful; see the notes after them."], "solution_energy_eV": {"r²SCAN": 0.28, "PBEsol": 0.12, "RPBE": 0.37}, "barrier_eV": {"r²SCAN": 1.13, "PBEsol": 0.49, "RPBE": 1.04}, "top_over_the_element_eV": {"r²SCAN": 1.41, "PBEsol": 0.61, "RPBE": 1.41}, "end_over_start_eV": {"r²SCAN": 0.39, "PBEsol": -0.2, "RPBE": 0.29}, "log10_of_the_hop's_rate_per_s": {"100 °C": {"r²SCAN": -2.4, "PBEsol": 6.3, "RPBE": -1.1, "spread": 8.7}, "400 °C": {"r²SCAN": 4.7, "PBEsol": 9.5, "RPBE": 5.4, "spread": 4.8}}, "host_settled_by_eV": {"r²SCAN": 0.79}, "in_r²SCAN": {"start's_distance_from_the_void_Å": 1.8, "at_the_start": {"neighbours": {"N": {"count": 1, "shortest_Å": 1.4, "mean_Å": 1.4}, "Ta": {"count": 4, "shortest_Å": 2.14, "mean_Å": 2.54}}, "charge_e": 0.27, "volume_Å³": 10.1, "moment_μB": 0.0}, "host_atoms_displaced_over_1_Å_at_the_start": {"Ta": 1}, "rise_in_the_cell's_pressure_on_insertion_GPa": 0.09, "estimated_change_at_a_relaxed_volume_eV": {"solution_energy": 0.0, "barrier": -0.06}, "at_the_top": {"neighbours": {"N": {"count": 3, "shortest_Å": 1.52, "mean_Å": 1.65}, "Ta": {"count": 5, "shortest_Å": 2.46, "mean_Å": 2.66}}, "charge_e": 1.27, "volume_Å³": 5.3, "moment_μB": 0.0, "atoms_near": "N 0.08 -0.62 1.39; N -1.22 0.92 -0.07; N 1.20 1.44 -0.24; Ta -0.09 1.49 -1.96; Ta -1.62 0.41 1.92; Ta -0.04 -1.63 -2.16; N 2.60 -0.62 0.68; Ta 2.42 -0.34 -1.28; Ta 0.03 -2.72 0.73; N 1.39 -2.32 -0.90; Ta -0.11 2.94 0.70; Ta 1.88 -0.81 2.57; N -0.46 0.04 -3.30; N -0.64 2.06 2.74"}, "moving_most_across_the_top": "the guest", "at_the_end": {"neighbours": {"N": {"count": 3, "shortest_Å": 1.48, "mean_Å": 1.49}, "Ta": {"count": 5, "shortest_Å": 2.64, "mean_Å": 2.79}}, "charge_e": 2.15, "volume_Å³": 2.3, "moment_μB": 0.0}, "jump_Å": 2.27, "neighbours_left_behind": 3, "other_atoms_that_moved_over_1_Å": ["N 1.1"], "band": [[0.0, 0.0], [0.1, 0.06], [0.2, 0.52], [1.1, 1.17], [1.6, 1.0], [1.6, 0.78], [1.6, 0.65], [2.3, 0.28], [2.4, 0.16], [2.3, 0.55]], "band's_warnings": ["neb_end_point"], "other_bands'_tops_eV": ["1.70 (unfinished)", "1.82 (unfinished)", "1.97 (unfinished)", "1.98 (unfinished)", "2.46 (unfinished)", "2.56 (unfinished)"], "moved_with_spin": false, "rise_in_the_cell's_pressure_from_start_to_top_GPa": -1.38}, "notes_on_the_results": {"doubts": ["The host settled by 0.8 eV around this guest, so its cell is no longer quite the one that other guests met."]}}, {"cell": 2, "solution_energy_eV": {"PBEsol": 0.11, "RPBE": 0.4}, "barrier_eV": {"PBEsol": 1.27, "RPBE": 1.02}, "top_over_the_element_eV": {"PBEsol": 1.38, "RPBE": 1.42}, "end_over_start_eV": {"PBEsol": -0.15, "RPBE": -0.19}, "log10_of_the_hop's_rate_per_s": {"100 °C": {"r²SCAN": -3.5, "PBEsol": -4.2, "RPBE": -0.9, "spread": 3.3}, "400 °C": {"r²SCAN": 4.1, "PBEsol": 3.7, "RPBE": 5.5, "spread": 1.8}}, "in_r²SCAN": {"start's_distance_from_the_void_Å": 0.9, "at_the_start": {"neighbours": {"N": {"count": 1, "shortest_Å": 1.51, "mean_Å": 1.51}, "Ta": {"count": 5, "shortest_Å": 2.31, "mean_Å": 2.45}}, "charge_e": -0.29, "volume_Å³": 11.2, "moment_μB": 0.0}, "host_atoms_displaced_over_1_Å_at_the_start": {}, "rise_in_the_cell's_pressure_on_insertion_GPa": 0.05, "estimated_change_at_a_relaxed_volume_eV": {"solution_energy": 0.0, "barrier": -0.02}, "at_the_top": {"neighbours": {"Ta": {"count": 4, "shortest_Å": 2.15, "mean_Å": 2.24}}, "charge_e": -0.85, "volume_Å³": 12.0, "moment_μB": 0.0}, "moving_most_across_the_top": "the guest", "at_the_end": {"neighbours": {"N": {"count": 2, "shortest_Å": 1.48, "mean_Å": 1.5}, "Ta": {"count": 5, "shortest_Å": 2.29, "mean_Å": 2.51}}, "charge_e": 0.69, "volume_Å³": 7.1, "moment_μB": 0.0}, "jump_Å": 2.04, "neighbours_left_behind": 3, "other_atoms_that_moved_over_1_Å": [], "band": [[0.0, 0.0], [0.0, 0.13], [0.2, 0.31], [0.7, 1.12], [1.1, 1.31], [1.5, 0.75], [1.8, 0.36], [2.0, -0.01]], "other_bands'_tops_eV": ["1.31", "1.54", "1.54", "1.60 (unfinished)", "1.72 (unfinished)", "2.00 (unfinished)"], "moved_with_spin": false, "rise_in_the_cell's_pressure_from_start_to_top_GPa": 1.02}}, {"cell": 3, "solution_energy_eV": {"r²SCAN": 0.75, "PBEsol": 0.49, "RPBE": 0.78}, "barrier_eV": {"r²SCAN": 1.47, "PBEsol": 1.49, "RPBE": 1.42}, "top_over_the_element_eV": {"r²SCAN": 2.22, "PBEsol": 1.98, "RPBE": 2.2}, "end_over_start_eV": {"r²SCAN": 1.32, "PBEsol": 1.03, "RPBE": 1.18}, "log10_of_the_hop's_rate_per_s": {"100 °C": {"r²SCAN": -7.0, "PBEsol": -7.3, "RPBE": -6.3, "spread": 1.0}, "400 °C": {"r²SCAN": 2.1, "PBEsol": 2.0, "RPBE": 2.5, "spread": 0.5}}, "in_r²SCAN": {"start's_distance_from_the_void_Å": 1.8, "at_the_start": {"neighbours": {"N": {"count": 1, "shortest_Å": 1.44, "mean_Å": 1.44}, "Ta": {"count": 5, "shortest_Å": 2.21, "mean_Å": 2.43}}, "charge_e": -0.16, "volume_Å³": 11.4, "moment_μB": 0.0}, "host_atoms_displaced_over_1_Å_at_the_start": {}, "rise_in_the_cell's_pressure_on_insertion_GPa": 0.65, "estimated_change_at_a_relaxed_volume_eV": {"solution_energy": -0.01, "barrier": 0.0}, "at_the_top": {"neighbours": {"N": {"count": 2, "shortest_Å": 1.49, "mean_Å": 1.73}, "Ta": {"count": 3, "shortest_Å": 2.26, "mean_Å": 2.45}}, "charge_e": 0.43, "volume_Å³": 9.8, "moment_μB": 0.0}, "moving_most_across_the_top": "the guest", "at_the_end": {"neighbours": {"N": {"count": 2, "shortest_Å": 1.48, "mean_Å": 1.5}, "Ta": {"count": 3, "shortest_Å": 2.52, "mean_Å": 2.64}}, "charge_e": 1.2, "volume_Å³": 7.2, "moment_μB": 0.0}, "jump_Å": 2.23, "neighbours_left_behind": 4, "other_atoms_that_moved_over_1_Å": [], "band": [[0.0, 0.0], [0.2, 0.12], [0.5, 1.0], [1.8, 1.55], [2.1, 1.5], [2.3, 1.32], [2.2, 1.29]], "band's_warnings": ["neb_end_point"], "other_bands'_tops_eV": ["1.86", "1.87", "2.08", "1.76 (unfinished)", "2.75 (unfinished)"], "moved_with_spin": false, "rise_in_the_cell's_pressure_from_start_to_top_GPa": 0.12}}, {"cell": 3, "solution_energy_eV": {"r²SCAN": 0.16, "PBEsol": -0.29, "RPBE": 0.24}, "barrier_eV": {"r²SCAN": 1.65, "PBEsol": 1.97, "RPBE": 1.49}, "top_over_the_element_eV": {"r²SCAN": 1.81, "PBEsol": 1.68, "RPBE": 1.73}, "end_over_start_eV": {"r²SCAN": 1.18, "PBEsol": 1.15, "RPBE": 0.91}, "log10_of_the_hop's_rate_per_s": {"100 °C": {"r²SCAN": -9.4, "PBEsol": -13.7, "RPBE": -7.3, "spread": 6.4}, "400 °C": {"r²SCAN": 0.8, "PBEsol": -1.6, "RPBE": 2.0, "spread": 3.6}}, "in_r²SCAN": {"start's_distance_from_the_void_Å": 2.0, "at_the_start": {"neighbours": {"N": {"count": 3, "shortest_Å": 1.48, "mean_Å": 1.48}, "Ta": {"count": 3, "shortest_Å": 2.55, "mean_Å": 2.65}}, "charge_e": 2.24, "volume_Å³": 2.0, "moment_μB": 0.0}, "host_atoms_displaced_over_1_Å_at_the_start": {}, "rise_in_the_cell's_pressure_on_insertion_GPa": -0.46, "estimated_change_at_a_relaxed_volume_eV": {"solution_energy": 0.0, "barrier": -0.03}, "at_the_top": {"neighbours": {"N": {"count": 2, "shortest_Å": 1.37, "mean_Å": 1.66}, "Ta": {"count": 3, "shortest_Å": 2.15, "mean_Å": 2.38}}, "charge_e": 0.65, "volume_Å³": 8.6, "moment_μB": 0.0, "atoms_near": "N 0.15 -1.03 0.88; N -0.82 1.47 1.00; Ta -1.07 1.51 -1.09; Ta 2.08 -0.05 0.90; Ta -0.49 -0.01 2.66; N -2.69 -0.01 -1.12; N 1.99 2.03 0.81; N -0.66 0.50 -2.85; N 0.43 -1.95 -2.28; N 2.90 -0.94 -0.55; N 0.62 2.57 -1.62; N -2.37 -0.55 1.99; Ta -1.56 -1.35 -2.41; Ta 0.75 -2.84 1.43; N 1.29 0.91 2.98; Ta 0.32 3.09 1.40"}, "moving_most_across_the_top": "the guest", "at_the_end": {"neighbours": {"N": {"count": 3, "shortest_Å": 1.45, "mean_Å": 1.48}, "Ta": {"count": 3, "shortest_Å": 2.18, "mean_Å": 2.55}}, "charge_e": 2.08, "volume_Å³": 2.2, "moment_μB": 0.0}, "jump_Å": 3.01, "neighbours_left_behind": 5, "other_atoms_that_moved_over_1_Å": [], "band": [[0.0, 0.0], [0.4, 0.68], [1.0, 0.59], [1.0, 0.6], [1.0, 0.6], [1.3, 1.32], [1.8, 1.65], [2.3, 1.23], [2.5, 1.21], [2.8, 1.55], [3.0, 1.19]], "other_bands'_tops_eV": ["1.65", "1.65", "1.69", "2.48 (unfinished)"], "moved_with_spin": false, "rise_in_the_cell's_pressure_from_start_to_top_GPa": 1.89}}], "run_times": ["a search for paths on the learned potential PET-MAD-S 1.6 (118 atoms): 5,729 s on 16 vCPUs (AMD EPYC).", "r²SCAN relaxations and elastic bands in our DFT code, for a guest in a void, 8 runs (118 atoms): 60 to 146 s each on one H100.", "searches for saddles and their ends with a learned potential, and not DFT, 7 runs (118 atoms): 59 to 225 s each on one shared H100.", "r²SCAN relaxations and elastic bands in our DFT code, for a guest in a void, 7 runs (118 atoms): 861 to 3,857 s each on 16 vCPUs (AMD EPYC 9R45, Intel Xeon, Intel Xeon 6975P-C).", "searches for lower electronic states, and single points in r²SCAN, PBEsol and RPBE, in our DFT code, 7 runs (117 to 118 atoms): 43 to 127 s each on one H100.", "a search for paths on the learned potential PET-MAD-S 1.6, 2 runs (118 atoms): 1,538 to 3,060 s each on 4 vCPUs (AMD EPYC).", "searches for lower electronic states, and single points in r²SCAN, PBEsol and RPBE, in our DFT code, 3 runs (117 to 118 atoms): 1,265 to 10,877 s each on 16 vCPUs (AMD EPYC, Intel Xeon).", "r²SCAN relaxation of an element's crystal in our DFT code (12 atoms): 8 s on 8 vCPUs (AMD EPYC).", "PBEsol relaxation of an element's crystal in our DFT code (12 atoms): 7 s on 8 vCPUs (AMD EPYC).", "RPBE relaxation of an element's crystal in our DFT code (12 atoms): 7 s on 8 vCPUs (AMD EPYC).", "searches for lower electronic states, and single points in r²SCAN, PBEsol and RPBE, in our DFT code (117 atoms): 42 s on one H200."]}